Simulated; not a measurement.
{"formula": "Y3Al5O12", "space_group": "Ia-3d", "property": "point defect", "of": {"defect": "Si on Al's site", "site": ["Al", "24d", 0.375, 0, 0.25]}, "method": {"name": "r²SCAN supercell at one k-point, searched from several starting structures in PBEsol, corrected for its size, and set against HSE06's band edges, with the energies of the states that are stable or nearly so from a larger supercell of 160 atoms", "program": "VASP 6.6.1, with our DFT code for the band edges and the permittivity, and pydefect 0.10.1 for the correction", "known_error": "Twenty donors' levels were 0.15 eV from measured ones on average, but the seven deeper than 0.1 eV were 0.4 off and the worst 1.4; formation energies were 0.5 eV off for Schottky and Frenkel pairs, nearly all in halides, and a like calculation of neutral oxygen vacancies was 0.8 eV off; those tests had no larger supercell."}, "notes": ["Only the nearest neighbours are listed, so longer bonds may be left out. An element's sites are numbered in the order in which the structure lists them. HSE06 often makes so wide a gap too narrow, by a few tenths of an eV or, in the widest, by over 2 eV, so levels may lie further from one edge or both than is given, and one just inside the true gap may be missed. The edges' error also passes into the formation energies of charged states, and of those with a shallow or localised carrier.", "The remaining notes are on the crystal's structure and ground state.", "The gap in r²SCAN is typically 20 to 30% too narrow, by our tests."], "caution": "Some of these results are doubtful; see the notes after them.", "structure": {"cell": {"a": 12.01}, "sites": [["Y", "24c", 0.125, 0, 0.25], ["Al", "16a", 0, 0, 0], ["Al", "24d", 0.375, 0, 0.25], ["O", "96h", 0.0307, 0.0504, 0.6489]], "relaxed_in": "r²SCAN", "starting_structure": "a measured one from the Crystallography Open Database"}, "values": {"host_band_gap_eV": 6.25, "stable_charges": [1, 0], "further_charges_may_be_stable": true, "transition_levels": [{"charges": "+1/0", "above_valence_band_eV": null, "below_conduction_band_eV": null}], "formation_energy_with_fermi_level_at_valence_band_top_eV": {"+1": -4.43, "0": null}, "formation_energy_with_fermi_level_in_mid_gap_eV": -1.31, "growth_for_these_energies": {"favours_the_defect": "most", "chemical_potentials_from_elements_at_0_K_eV": {"Si": 0.0, "Al": -1.36}, "in_equilibrium_with": ["elemental Si", "solid Al₂O₃ from the Materials Project", "solid Y₂Si₂O₇ from the Materials Project"]}, "unpaired_electrons": {"+1": 0, "0": 1}}, "ground_state": {"method": "r²SCAN", "program": "our DFT code", "energy_above_hull_meV_per_atom": 0, "magnetic_order": "none"}, "notes_on_the_results": {"notes": ["Charges from +1 to −1 were calculated, in a supercell of 80 atoms whose images lie 10.4 Å apart. There, at one mean-value k-point, away from Γ, VASP relaxed 18 defect structures with PBEsol, and then, with r²SCAN, the best at each charge that the defect held. A relaxation stops, often at its first step in the second functional, once it is predicted to gain under 4 meV more in the first or 8 meV in the second, and that gain is counted. One that runs out of steps may have up to 50 meV left. The size correction (after Kumagai and Oba) uses a static permittivity of 11.1. Each of two sites of Al had its own search through the charges. The numbers here are for the site Al2, on which the defect costs least in r²SCAN, to within 0.05 eV, at a charge of 0.", "Aligned by the mean electrostatic potential, HSE06's valence-band top lies 0.84 eV below r²SCAN's, and its conduction-band bottom 0.31 eV above r²SCAN's, whose gap is 5.11 eV with the supercell's settings. Unless it is said below, a deep level stays put while those edges move, so its depth changes by that edge's shift.", "With r²SCAN, VASP also relaxed the states that are stable or nearly so in a larger supercell, of 160 atoms whose images lie 12.0 Å apart, and corrected them likewise. That changed their energies by −0.01 eV at +1 and −0.01 eV at 0 with the electron trapped. The results include those changes, while the structures, the relaxation that follows a capture and any other state's energy are the first cell's. Counting from the valence-band top, the first cell alone gave (+1/0) at 5.60 eV. Not all of that is settled.", "It isn't known whether the defect can turn negative.", "At a charge of +1, it has 4 O at 1.65 Å, where Al had 4 O at 1.77 Å. At a charge of 0 the defect has the localised electron. It is shared by two Y, which close from 3.73 to 3.55 Å and hold 33% and 25% of its orbital.", "The following capture's numbers are only for information, and aren't settled, since the energy of one of its two charges isn't. At a charge of 0 the defect can capture a hole from the valence-band top, which frees 5.60 eV. The atoms then move, by 1.9 amu^½ Å in mass-weighted distance, and give 0.86 eV to phonons, so the emission peaks at 4.74 eV. Of that relaxation, 0.38 eV is the correction for the cell's size, mostly for the ions' polarisation beyond it. The motion and its forces are only those within the cell. By the forces that set off that motion, the phonons' mean energy is 63 meV, and so the Huang–Rhys factor is 14. That makes the band 0.55 eV wide at half its height in the cold, and 0.60 eV at 300 K. The two states' parabolas cross 6.5 eV up, which is the classical barrier to capture without light. Any error in HSE06's gap passes into these energies.", "The levels on the other site are only for information, and are from r²SCAN's energies in the first supercell, counted from HSE06's valence-band top. On Al1 it costs 0.98 eV more in mid-gap, and has (+1/0) at 5.64 eV.", "At a charge of 0 the electron is loosely trapped. In our tests such ones came out up to 1.1 eV deeper than in HSE06, so that charge's energy and levels aren't settled.", "These numbers aren't settled, and are only for information. With the Fermi level at the valence-band top, the formation energy came out at 1.17 eV at a charge of 0. A localised carrier's energy is from an orbital of the distorted cell without it, and moves with its band edge from r²SCAN to HSE06. Counted from the valence-band top, the runs put the level (+1/0) at 5.60 eV.", "With the Fermi level at the valence-band top, the formation energy is 8.46 eV at a charge of −1. By these runs that charge is never stable, and in a larger cell the defect may not keep it.", "O₂ is taken as no richer than at 1000 K and 1 bar, and all else is at 0 K. With the Fermi level less than 4.43 eV above the valence-band top its energy is below zero, so it would form until it had pushed the Fermi level back."]}, "run_times": {"this_property": ["Our DFT code, r²SCAN single point (80 atoms, 3×3×3 k-mesh): 9 s on 16 vCPUs (AMD EPYC).", "Our DFT code, HSE06 single point with band energies (80 atoms, 2×2×2 k-mesh, bands at 1 k-point): 2.5 min on 32 vCPUs (AMD EPYC).", "Our DFT code, r²SCAN single point with band energies (80 atoms, 3×3×3 k-mesh, bands at 4 k-points): 14 s on 16 vCPUs (AMD EPYC).", "Our DFT code, r²SCAN DFPT Γ-point phonons, permittivity and Born charges with their ground state (80 atoms, 3×3×3 k-mesh, further k-points of its own for the field's response): 4.8 min on 16 vCPUs (AMD EPYC).", "pydefect, finite-size charge corrections, 28 runs: 2 to 4 s each on 4 vCPUs, summing to 64 s.", "Its runs, timed or not, include those on the perfect crystal, and any on an element, but not those behind its hull of competing phases."]}}